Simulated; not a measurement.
{"formula": "AgMnSe2", "space_group": "P-3m1", "property": "electric field gradients and quadrupole couplings", "method": {"name": "r²SCAN", "program": "dft", "known_error": "In our tests on 74 crystals, none a known magnet or with a U, 83 quadrupole couplings lay typically 10% from the measured ones, but small ones can be far off, and in four salts with nearly degenerate d orbitals Fe's Mössbauer splittings were mostly 1.6 to 3 times too large."}, "notes": ["The gradients are for atoms at rest. Vzz is the tensor's principal value of largest size. A coupling is the size of eQVzz/h, for the isotope's tabulated quadrupole moment Q (Stone, IAEA, INDC(NDS)-0833, 2021).", "The gradients are those of the magnetic state, whose order, uneven filling of the orbitals or slight distortion can give a site a gradient or an asymmetry that the structure's symmetry forbids. Where it makes a site's atoms differ, the largest is given. An NQR line leaves out the hyperfine field of that order, which would split it.", "The remaining notes are on the crystal's structure and ground state.", "Without a U, r²SCAN can turn an insulating sulfide or selenide with moments into a metal, as r²SCAN did GaV₄S₈ in our tests, though most such metals had no gap in HSE06 either.", "r²SCAN can give a metal moments that are too large, or that the real one lacks, and can choose the wrong order."], "caution": "Some of these results are doubtful; see the notes after them.", "structure": {"cell": {"a": 3.818, "c": 6.433}, "sites": [["Ag", "1a", 0, 0, 0], ["Mn", "1b", 0, 0, 0.5], ["Se", "2d", "1/3", "2/3", 0.2767]], "relaxed_in": "r²SCAN", "starting_structure": "a calculated one from the Alexandria database"}, "values": {"sites": {"Ag": {"Vzz_1e21_V_per_m2": -0.94, "asymmetry": 0.08}, "Mn": {"Vzz_1e21_V_per_m2": 0.55, "asymmetry": 0.12, "Vzz_axis": "along c", "isotope": "55Mn", "quadrupole_coupling_size_MHz": 4.4, "highest_NQR_line_MHz": 1.32}, "Se": {"Vzz_1e21_V_per_m2": -3.82, "asymmetry": 0.01}}}, "ground_state": {"method": "r²SCAN", "program": "dft", "energy_above_hull_meV_per_atom": 26, "magnetic_order": "ferromagnetic", "kind_of_order_is_decided_in_this_method": false}, "notes_on_the_results": {"notes": ["By Löwdin's projections, Mn's d orbitals hold 5.37 electrons, and dxy + dx²−y² − (dxz + dyz)/2 − dz² is 0.00, with z along the axis of Vzz. These counts move charge from anions to cations, so they compare only between sites with like neighbours, and to about 0.03 electron. A positive imbalance makes Vzz more positive, but uneven p orbitals, which aren't counted, often outweigh it.", "At Ag and Se, a coarser mesh of k-points may change the gradient by up to a quarter, or by 0.04 × 10²¹ V/m² where it is small.", "The remaining notes are on the crystal's structure and ground state.", "The crystal's relaxation began in space group R-3m with 4 atoms in the primitive cell, and didn't keep that symmetry.", "The magnetic order is undecided, since an order that lay near or below parallel spins in rougher runs has no final run on this structure."]}, "run_times": {"this_property": ["r²SCAN single point with electric field gradients, 2 runs (8 atoms, spin-polarised): 2.0 min (1,100 k-points) and 4.3 min (2,430 k-points) on 16 vCPUs (Intel Xeon).", "r²SCAN single point (8 atoms, 560 k-points, spin-polarised): 66 s on 16 vCPUs (Intel Xeon).", "Together these used 2.0 vCPU-hours."]}}